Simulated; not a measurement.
{"material": "Fm-3m GdSb(100) on Cmcm ScGe(111)", "family": "joints between two conductors", "design": {"substrate": "ScGe", "film": "GdSb", "fit": 1}, "method": "One abrupt interface between two stoichiometric slabs in vacuum, at 0 K, with the film strained to the substrate. Indices are on the axes of each space group's standard setting. Each crystal was relaxed beforehand in r²SCAN+rVV10 in VASP. The learned potential PET-MAD ranked its faces and endings, and with D3 chose the arrangement, and but for magnetic metals and some other magnets set the film's thinning and inner displacements and each slab's far face, which DFT holds as they are. r²SCAN+rVV10 in our DFT code (PAW, 480 eV, dipole correction) relaxed up to 6 Å on each side of the interface, and the same atoms of each slab alone, for up to three pairs of endings. The values are those of the pair with the highest work of separation less the cost of its two cuts, which is the potential's less what the bare slabs gain in DFT.", "check_against_measurements": {"summary": "The works were compared with published values for 30 pairs. The 6 pairs of solid elements, whose values rest on estimated surface energies, were 0.27 J/m² off (root mean square), but the 24 of a metal on a carbide, nitride or boride, mostly measured as liquid drops and then raised by 28% (the median by which the solid metals' calculated surface energies exceed their liquids' measured surface tensions), were 1.3 J/m² too high on average, and their differences hardly beat predicting none (1.15 against 1.26 J/m²). The work functions of 41 faces, nearly all of elements, were 0.31 eV off, and 0.11 eV too low on average. Works between other compounds, and the distance, are unchecked. About a fifth of the library was added after this comparison: most of its magnets, ordered alloys and semimetals, every crystal of over 24 atoms, and those with Pr, Nd or a noble gas.", "properties": {"work of separation": {"bar": "missed, with an error in a change of 1.18 J/m², against a bar of 0.45 and 1.44 for predicting no change", "least_change_taken_as_resolved": "1.45 J/m²"}, "contact potential": {"bar": "missed, with an error in a change of 0.41 eV, against a bar of 0.30 and 0.82 for predicting no change", "least_change_taken_as_resolved": "0.45 eV"}}}, "known_limit": "Where our DFT code holds a lanthanide's 4f shell in the core, it uses pslibrary's PAW files with an added f projector. That projector was set by agreement with VASP, so a repeat in VASP isn't wholly independent.", "warnings": ["The 4f electrons of Gd are held in the core, as for a trivalent atom, by pslibrary's PAW files with an added f projector that was set by agreement with VASP.", "Nothing tests how far the two crystals would react in time, or whether this interface could be grown. Other faces, endings or oxygen contents can give very different values."], "caution": "Some of these results are doubtful; see the notes after them.", "substrate": {"formula": "ScGe", "space_group": "Cmcm", "lattice_lengths_A": [4.009, 10.064, 3.758], "face": "(111)", "cells_in_the_ending": 1, "outer_planes_before_relaxing": "ScGe, ScGe at 0.8 Å, ScGe at 2.7 Å", "on_the_relaxed_bare_face": "each element's outermost atom lies at a depth of 0.0 Å for Ge and 0.3 Å for Sc", "bare_work_function_eV": 4.17}, "film": {"formula": "GdSb", "space_group": "Fm-3m", "lattice_lengths_A": [6.228, 6.228, 6.228], "face": "(100)", "cells_in_the_ending": 1, "outer_planes_before_relaxing": "GdSb, GdSb at 3.1 Å", "on_the_relaxed_bare_face": "each element's outermost atom lies at a depth of 0.0 Å for Sb and 0.2 Å for Gd", "note": "The lattice lengths are the unstrained crystal's, and the bare levels the strained film's.", "bare_work_function_eV": 4.11}, "fit": "6 cells of GdSb(100) on 4 of ScGe(111), with [011] along [3-1-2], in 114.6 Å² and 128 atoms; the film is strained by +0.2% and −1.7% in the plane and +0.4% along its normal", "values": {"work_of_separation_J_per_m2": 1.34, "shortest_distance_across_A": 2.85, "contact_potential_eV": -0.07}, "standard_errors": {}, "definitions": {"work_of_separation_J_per_m2": "The energy to part the interface into two relaxed slabs, with the film still strained.", "shortest_distance_across_A": "The shortest distance between an atom of the substrate and one of the film.", "contact_potential_eV": "The film's work function less the substrate's, on the bare faces that join."}, "search": ["the learned potential PET-MAD, with D3's dispersion, relaxed 32 placings, and has a work of separation of 1.40 J/m² for this one", "ScGe ends, before relaxing and in one cell of its face, in ScGe, ScGe at 0.8 Å, ScGe at 2.7 Å", "GdSb ends, before relaxing and in one cell of its face, in GdSb, GdSb at 3.1 Å", "the potential has no spin, and was given Y in place of Gd"], "other_endings": [], "bonding": "shortest distance across 2.85 Å (Sb–Sc, the film's atom first); contacts within 1.17 times their covalent radii and 0.7 Å of both atoms' shortest: Sb–Sc 7.0 per nm² at 2.85–3.35 Å, Gd–Ge 6.1 per nm² at 2.87–3.50 Å, Gd–Sc 2.6 per nm² at 3.49–3.87 Å", "structure": {"cell_A": [[6.9, 5.291, 0.0], [-7.867, 10.582, 0.0], [0.0, 0.0, 38.4]], "symbols": "Ge Sc Sc Ge Ge Sc Sc Ge Ge Sc Sc Ge Ge Sc Sc Ge Ge Sc Sc Ge Ge Sc Sc Ge Ge Sc Sc Ge Ge Sc Sc Ge Ge Sc Sc Ge Ge Sc Sc Ge Ge Sc Sc Ge Ge Sc Sc Ge Ge Sc Sc Ge Ge Sc Sc Ge Ge Sc Sc Ge Ge Sc Sc Ge Ge Sc Sc Ge Ge Sc Sc Ge Ge Sc Sc Ge Ge Sc Sc Ge Gd Sb Gd Sb Gd Sb Gd Sb Gd Sb Gd Sb Gd Sb Gd Sb Gd Sb Gd Sb Gd Sb Gd Sb Gd Sb Gd Sb Gd Sb Gd Sb Gd Sb Gd Sb Gd Sb Gd Sb Gd Sb Gd Sb Gd Sb Gd Sb", "substrate_atoms": 80, "positions_from_the_learned_potential_A": [[0.52, 6.86, 7.49], [1.76, 9.43, 7.8], [-2.27, 6.3, 8.31], [-0.97, 8.77, 8.25], [0.59, 9.62, 10.25], [0.32, 6.85, 10.33], [-2.24, 8.91, 10.92], [-2.55, 6.15, 11.05], [-0.87, 6.99, 12.85], [0.31, 9.51, 12.97], [1.69, 6.27, 13.57], [-2.55, 8.79, 13.7], [-0.9, 9.63, 15.56], [-1.18, 6.86, 15.65], [1.68, 8.94, 16.17], [1.43, 6.17, 16.28], [-2.37, 6.95, 18.39], [-1.18, 9.5, 18.45], [0.31, 6.34, 18.79], [1.49, 8.91, 18.84], [-4.9, 6.86, 7.49], [-3.66, 9.43, 7.8], [-0.78, 11.59, 8.31], [-6.39, 8.77, 8.25], [-4.82, 9.62, 10.25], [1.8, 12.14, 10.33], [-0.75, 14.2, 10.92], [-1.06, 11.44, 11.05], [0.61, 12.28, 12.85], [-5.11, 9.51, 12.97], [-3.73, 6.27, 13.57], [-1.06, 14.08, 13.7], [-6.31, 9.62, 15.52], [0.29, 12.15, 15.65], [-3.73, 8.93, 16.22], [-3.99, 6.18, 16.34], [-0.92, 12.3, 18.35], [-6.62, 9.54, 18.34], [1.74, 11.68, 18.83], [-4.03, 8.99, 18.88], [-3.42, 12.15, 7.49], [-2.17, 14.72, 7.8], [-6.2, 11.59, 8.31], [2.96, 3.48, 8.25], [4.53, 4.32, 10.25], [-3.62, 12.14, 10.33], [1.7, 3.62, 10.92], [-6.48, 11.44, 11.05], [-4.8, 12.28, 12.85], [4.24, 4.22, 12.97], [-2.24, 11.56, 13.57], [1.39, 3.5, 13.7], [3.07, 4.34, 15.48], [-5.1, 12.15, 15.58], [-2.25, 14.21, 16.21], [-2.52, 11.47, 16.31], [1.5, 1.74, 18.09], [2.75, 4.23, 18.21], [-3.76, 11.71, 18.74], [-2.58, 14.29, 18.92], [-0.97, 1.57, 7.49], [0.28, 4.14, 7.8], [3.15, 6.3, 8.31], [-2.45, 3.48, 8.25], [-0.89, 4.32, 10.25], [5.73, 6.85, 10.33], [3.18, 8.91, 10.92], [2.87, 6.15, 11.05], [4.55, 6.99, 12.85], [-1.17, 4.22, 12.97], [0.21, 0.98, 13.57], [2.87, 8.79, 13.7], [-2.38, 4.35, 15.52], [4.25, 6.86, 15.6], [0.19, 3.64, 16.16], [-0.09, 0.87, 16.29], [3.01, 6.98, 18.18], [-2.63, 4.18, 18.33], [5.67, 6.4, 18.81], [0.04, 3.6, 18.86], [-1.6, 9.19, 30.65], [-4.64, 9.63, 30.91], [-4.64, 9.63, 27.75], [-1.6, 9.19, 27.67], [-1.59, 9.21, 24.58], [-4.63, 9.63, 24.7], [-4.62, 9.56, 21.67], [-1.58, 9.23, 21.5], [1.02, 5.66, 30.65], [-2.02, 6.11, 30.91], [-2.01, 6.1, 27.75], [1.02, 5.67, 27.67], [1.01, 5.67, 24.61], [-2.02, 6.11, 24.63], [-2.08, 6.15, 21.57], [1.01, 5.74, 21.57], [-4.23, 12.72, 30.65], [0.61, 2.58, 30.91], [0.61, 2.58, 27.75], [-4.22, 12.72, 27.67], [-4.21, 12.7, 24.6], [0.61, 2.58, 24.64], [0.65, 2.66, 21.57], [-4.25, 12.63, 21.53], [1.85, 11.84, 30.65], [-1.19, 12.28, 30.91], [-1.19, 12.28, 27.75], [1.85, 11.84, 27.67], [1.84, 11.84, 24.67], [-1.19, 12.3, 24.58], [-1.19, 12.33, 21.4], [1.81, 11.82, 21.68], [4.47, 8.31, 30.65], [1.43, 8.75, 30.91], [1.44, 8.75, 27.75], [4.47, 8.31, 27.67], [4.48, 8.32, 24.53], [1.45, 8.75, 24.71], [1.43, 8.79, 21.68], [4.46, 8.26, 21.31], [-0.78, 15.36, 30.65], [4.06, 5.22, 30.91], [4.06, 5.22, 27.75], [-0.77, 15.37, 27.67], [-0.76, 15.36, 24.54], [4.07, 5.23, 24.64], [4.04, 5.14, 21.62], [-0.72, 15.45, 21.33]], "relaxed_positions_A": [[0.52, 6.86, 7.49], [1.76, 9.43, 7.8], [-2.27, 6.3, 8.31], [-0.97, 8.77, 8.25], [0.59, 9.62, 10.25], [0.32, 6.85, 10.33], [-2.24, 8.91, 10.92], [-2.55, 6.15, 11.05], [-0.87, 6.99, 12.85], [0.31, 9.51, 12.97], [1.69, 6.27, 13.57], [-2.55, 8.79, 13.7], [-0.91, 9.63, 15.57], [-1.18, 6.85, 15.63], [1.68, 8.95, 16.17], [1.43, 6.18, 16.29], [-2.36, 6.95, 18.38], [-1.18, 9.5, 18.47], [0.33, 6.33, 18.81], [1.48, 8.9, 18.83], [-4.9, 6.86, 7.49], [-3.66, 9.43, 7.8], [-0.78, 11.59, 8.31], [-6.39, 8.77, 8.25], [-4.82, 9.62, 10.25], [1.8, 12.14, 10.33], [-0.75, 14.2, 10.92], [-1.06, 11.44, 11.05], [0.61, 12.28, 12.85], [-5.11, 9.51, 12.97], [-3.73, 6.27, 13.57], [-1.06, 14.08, 13.7], [-6.31, 9.63, 15.53], [0.3, 12.16, 15.65], [-3.73, 8.95, 16.21], [-3.99, 6.18, 16.34], [-0.91, 12.3, 18.37], [-6.61, 9.55, 18.36], [1.74, 11.68, 18.83], [-4.02, 8.97, 18.87], [-3.42, 12.15, 7.49], [-2.17, 14.72, 7.8], [-6.2, 11.59, 8.31], [2.96, 3.48, 8.25], [4.53, 4.32, 10.25], [-3.62, 12.14, 10.33], [1.7, 3.62, 10.92], [-6.48, 11.44, 11.05], [-4.8, 12.28, 12.85], [4.24, 4.22, 12.97], [-2.24, 11.56, 13.57], [1.39, 3.5, 13.7], [3.06, 4.34, 15.48], [-5.1, 12.15, 15.59], [-2.24, 14.23, 16.22], [-2.53, 11.47, 16.32], [1.51, 1.73, 18.13], [2.75, 4.23, 18.22], [-3.74, 11.71, 18.76], [-2.56, 14.31, 18.95], [-0.97, 1.57, 7.49], [0.28, 4.14, 7.8], [3.15, 6.3, 8.31], [-2.45, 3.48, 8.25], [-0.89, 4.32, 10.25], [5.73, 6.85, 10.33], [3.18, 8.91, 10.92], [2.87, 6.15, 11.05], [4.55, 6.99, 12.85], [-1.17, 4.22, 12.97], [0.21, 0.98, 13.57], [2.87, 8.79, 13.7], [-2.38, 4.34, 15.52], [4.25, 6.86, 15.62], [0.2, 3.65, 16.16], [-0.09, 0.88, 16.29], [3.01, 6.97, 18.24], [-2.65, 4.18, 18.33], [5.68, 6.42, 18.83], [0.05, 3.62, 18.85], [-1.62, 9.22, 30.73], [-4.65, 9.66, 30.99], [-4.65, 9.66, 27.82], [-1.62, 9.22, 27.74], [-1.6, 9.23, 24.64], [-4.65, 9.66, 24.73], [-4.62, 9.6, 21.7], [-1.58, 9.26, 21.51], [1.0, 5.69, 30.73], [-2.03, 6.13, 30.99], [-2.03, 6.13, 27.82], [1.01, 5.69, 27.74], [1.0, 5.69, 24.68], [-2.03, 6.13, 24.67], [-2.07, 6.19, 21.59], [0.99, 5.77, 21.6], [-4.24, 12.74, 30.73], [0.59, 2.6, 30.99], [0.59, 2.6, 27.82], [-4.24, 12.75, 27.74], [-4.23, 12.74, 24.66], [0.59, 2.6, 24.68], [0.63, 2.68, 21.58], [-4.25, 12.68, 21.51], [1.83, 11.86, 30.73], [-1.2, 12.3, 30.99], [-1.2, 12.3, 27.82], [1.83, 11.86, 27.74], [1.83, 11.86, 24.7], [-1.2, 12.32, 24.65], [-1.18, 12.33, 21.49], [1.82, 11.85, 21.68], [4.45, 8.33, 30.73], [1.42, 8.78, 30.99], [1.42, 8.78, 27.82], [4.46, 8.34, 27.74], [4.47, 8.35, 24.61], [1.43, 8.77, 24.75], [1.43, 8.81, 21.69], [4.46, 8.3, 21.32], [-0.79, 15.39, 30.73], [4.04, 5.25, 30.99], [4.04, 5.25, 27.82], [-0.79, 15.39, 27.74], [-0.79, 15.39, 24.62], [4.05, 5.25, 24.67], [4.02, 5.2, 21.64], [-0.74, 15.45, 21.3]], "largest_force_eV_per_A": 0.017}, "notes_on_the_results": {"warnings": ["GdSb has few states at its Fermi level, which its faces, strain or doping can therefore move, and it's calculated without spin–orbit coupling."]}, "run_times": ["structure search with the learned potential PET-MAD and D3 (128 atoms): 84 s on 16 vCPUs (AMD EPYC).", "r²SCAN+rVV10 relaxation of a slab in our DFT code, 2 runs (48 to 128 atoms): 185 to 1,680 s each on 16 vCPUs (Intel Xeon).", "r²SCAN+rVV10 single point of a slab in our DFT code (128 atoms): 1,381 s on 60 vCPUs (Intel Xeon).", "r²SCAN+rVV10 relaxation of a slab in our DFT code (80 atoms): 83 s on 16 vCPUs (Intel Xeon).", "r²SCAN+rVV10 single point of a slab in our DFT code (80 atoms): 89 s on 60 vCPUs (AMD EPYC).", "r²SCAN+rVV10 single point of a slab in our DFT code (48 atoms): 465 s on 16 vCPUs (Intel Xeon)."]}